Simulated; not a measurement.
{"formula": "Tl3TaS4", "space_group": "I-43m", "property": "a U for most anions' p and metals' d shells, and the gap", "method": {"name": "ACBN0, starting from the crystal as relaxed in r²SCAN+rVV10", "program": "Octopus 16.4; Quantum ESPRESSO 7.5", "run_in": "PBEsol+U by ACBN0", "as_run": ["Octopus calculated a U, less its J, for each shell below, from its own orbitals and occupations by ACBN0, self-consistently in PBEsol, without spin or spin–orbit coupling and with no atom moved."], "by_quantity": ["band gap: PBEsol with ACBN0's U's"], "in_general": "ACBN0 gives most anions' p shells and most metals' filled or filling d shells a U, from their Hartree–Fock energy, self-consistently in PBEsol without spin–orbit coupling. Its orbitals aren't orthogonalised, which can change gaps by 1 eV. A magnet starts from its ground state's order, and its orbitals' states aren't searched. On 67 crystals, four magnetic, our tests missed measured gaps by 0.5 eV on average, and by up to 2.4. Octopus calculates the U's and the bands, and Quantum ESPRESSO checks the gap with the same U's. Our own scripts read the gaps from them."}, "notes": ["Octopus calculated a U, less its J, for each shell below, from its own orbitals and occupations by ACBN0, self-consistently in PBEsol, without spin or spin–orbit coupling and with no atom moved.", "Hubbard U: Ta 5d 0.52, Tl 5d 13.89 and S 3p 3.86 eV. No other shell gets one. A state counts towards a U by its share on that shell, so the U is smaller, often by half, where the shell's band mixes with another.", "The band edges were sought on the k-mesh, and at the ground state's own edges and nearest valleys."], "structure": {"cell": {"a": 7.652}, "sites": [["Tl", "6b", 0, 0.5, 0.5], ["Ta", "2a", 0, 0, 0], ["S", "8c", 0.1718, 0.1718, 0.1718]], "relaxed_in": "r²SCAN+rVV10", "starting_structure": "a measured one from the Crystallography Open Database"}, "values": {"band_gap_by_ACBN0_in_eV": 3.05, "mean_U_of_the_most_electronegative_anion's_p_shell_by_ACBN0_in_eV": 3.9}, "notes_on_the_results": {"notes": ["Band gap: those U's give 3.05 eV (Quantum ESPRESSO, which checks it, gives 3.05 eV). It is direct. In plain PBEsol, on the same structure, the gap is 2.38 eV."]}, "run_times": {"this_calculation": ["Octopus, PBEsol ACBN0 self-consistent DFT+U ground state with a second run without U (8 atoms, 2×2×2 k-mesh, 40×40×40 real-space grid): 8.4 min on 16 vCPUs (AMD EPYC)."]}}